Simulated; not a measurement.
{"formula": "AgCuZnSnSe4", "space_group": "I-4", "property": "point defect", "of": {"defect": "Pr on Ag's site"}, "method": {"name": "DD-RSH-CAM supercell at one k-point, with the atoms held where r²SCAN+rVV10 left them after a search in PBEsol, and corrected for its size, with the 4f electrons of Pr held in the core, as many as Pr³⁺ has", "program": "VASP 6.6.1, with our DFT code for the band gap and the permittivities, and pydefect 0.10.1 for the correction", "known_error": "This sort of defect wasn't checked systematically, but donors' levels deeper than 0.1 eV were 0.4 eV from measured ones on average, and anion vacancies' 0.2 eV; any level at which the 4f shell of Pr gains or loses an electron is missing, and so is any charge that needs one."}, "notes": ["Those differ slightly, which adds to the error of any difference between the runs, and can by itself fail a check.", "Charges from +2 to 0 were calculated, in a supercell of 48 atoms whose images lie 10.8 Å apart. There, at one mean-value k-point, away from Γ, VASP relaxed eleven defect structures with PBEsol, and then, with r²SCAN+rVV10, the best at each charge that the defect held. A relaxation stops, often at its first step in the second functional, once it is predicted to gain under 4 meV more in the first or 8 meV in the second, and that gain is counted. One that runs out of steps may have up to 50 meV left. The size correction (after Kumagai and Oba) uses a static permittivity of 12.4 to 12.9 by axis, from our DFT code's perturbation theory with r²SCAN. That functional gives this crystal a direct gap of only 0.13 eV, so the permittivity is a rough one, from a coarse k-mesh that avoids the points of high symmetry.", "Only the nearest neighbours are listed, so longer bonds may be left out.", "The remaining notes are on the crystal's structure and ground state.", "r²SCAN+rVV10 puts Cu's and Ag's filled d levels too high, so such a compound's gap is typically 0.6 to 1.1 eV too narrow, and can close."], "caution": "Some of these results are doubtful; see the notes after them.", "values": {"host_band_gap_eV": 1.06, "stable_charges": [2, 0], "further_charges_may_be_stable": true, "transition_levels": [{"charges": "+2/0", "above_valence_band_eV": 0.78, "below_conduction_band_eV": 0.28}]}, "structure": {"cell": {"a": 5.804, "c": 11.531}, "sites": [["Ag", "2a", 0, 0, 0], ["Cu", "2c", 0, 0.5, 0.25], ["Zn", "2b", 0, 0, 0.5], ["Sn", "2d", 0, 0.5, 0.75], ["Se", "8g", 0.2257, 0.2497, 0.3727]], "relaxed_in": "r²SCAN+rVV10", "starting_structure": "a calculated one from the Open Quantum Materials Database"}, "ground_state": {"method": "r²SCAN+rVV10", "program": "our DFT code", "energy_above_hull_meV_per_atom": 21, "magnetic_order": "none"}, "notes_on_the_results": {"notes": ["VASP then ran DD-RSH-CAM on three of the defect's structures and on the perfect cell, with the atoms held. Those are the states that were stable in r²SCAN or might become so, and the hybrid hasn't tested any other charge. The valence-band top is the perfect cell's highest level, moved by r²SCAN's step from its k-point to the true top, and the gap of 1.1 eV is DD-RSH-CAM's by our DFT code. These values leave out spin–orbit coupling, which narrows the ground state's gap by 0.04 eV. DD-RSH-CAM's share of exact exchange falls from 100% at short range to 8% at long range, which is the inverse of the crystal's electronic permittivity, and is half way between at 0.4 Å. In our tests DD-RSH-CAM gives Cu₂O its measured gap, but makes those of CuCl, CuBr and CuI 0.5 to 0.8 eV too wide.", "As the Fermi level rises through the gap, the defect's charge goes from +2 to 0. (+2/0) lies 0.78 eV above the valence-band top and 0.28 eV below the conduction-band bottom. It takes more than one electron at once, but there the charge +1 lies 0.09 eV higher, so near that a negative U isn't shown. No negative state was found to be stable in the gap.", "Counting from the valence-band top, the study from r²SCAN+rVV10's energies, in HSE06's gap of 0.8 eV, has (+2/+1) at 0.54 eV; (+1/0) at 0.56 eV. That puts (+2/+1) 0.24 eV and (+1/0) 0.23 eV below HSE06's conduction-band bottom.", "At a charge of +2, it has 4 Se at 2.84 Å, where Ag had 4 Se at 2.61 Å. At a charge of 0, it has 5 Se at 2.81 to 3.02 Å, 1 Cu at 3.24 Å and 1 Zn at 3.34 Å, where Ag had 4 Se at 2.61 Å, and lies 1.1 Å off the site, and 3 Se atoms have moved 0.6 to 0.8 Å off their sites.", "The 4f electrons of Pr are held in the core, so any band edge, level or trapping that they would bring is left out. No run was made at a negative charge, since the search stops where PBEsol shows no level of the defect's own for more electrons, so such a state isn't ruled out."]}, "run_times": {"this_property": ["Our DFT code, r²SCAN DFPT permittivity and Born charges with their ground state (8 atoms, 200 k-points, 8×8×8 k-mesh for the density and further k-points of its own for the field's response): 5.2 min on 4 vCPUs (AMD EPYC 9R45).", "Our DFT code, RPA@r²SCAN dielectric matrix at one q-point with its ground state (8 atoms, 4 k-points, 810 empty bands, 150 eV screening cutoff): 19 s on 16 vCPUs (AMD EPYC).", "Our DFT code, DD-RSH-CAM single point (8 atoms, 75 k-points): 72 s on 16 vCPUs (AMD EPYC).", "Our DFT code, DD-RSH-CAM's screened stand-in single point with band energies (8 atoms, 75 k-points, bands at 1 k-point): 82 s on 16 vCPUs (AMD EPYC).", "Our DFT code, r²SCAN single point, 2 runs (8 atoms): 15 s (200 k-points) and 30 s (4×4×4 k-mesh) on 4 vCPUs.", "Our DFT code, r²SCAN single point with band energies, 4 runs (8 atoms): from 11 s (5×5×5 k-mesh, bands at 4 k-points) to 27 s (128 k-points, bands at 97 k-points) on 4 vCPUs (Intel Xeon 6975P-C), summing to 64 s.", "Our DFT code, HSE06 single point with band energies, 2 runs (8 atoms, 75 k-points): 46 s (bands at 3 k-points) and 68 s (bands at 1 k-point) on 16 vCPUs (AMD EPYC).", "Our DFT code, HSE06 single point (8 atoms, 75 k-points): 39 s on 16 vCPUs (AMD EPYC).", "Our DFT code, r²SCAN DFPT permittivity and Born charges with their ground state (8 atoms, 4×4×4 k-mesh): 11 min on 4 vCPUs (Intel Xeon 6975P-C).", "Our DFT code, r²SCAN DFPT Γ-point phonons with their ground state (8 atoms, 4×4×4 k-mesh): 23 min on 4 vCPUs (AMD EPYC 9R45).", "pydefect, finite-size charge corrections, 11 runs: 2 to 3 s each on 4 vCPUs (AMD EPYC), summing to 28 s.", "Its runs, timed or not, include those on the perfect crystal, and the semilocal search for the defect's structures."]}}